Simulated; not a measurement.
{"formula": "K2ReI4Cl2", "space_group": "C2/m", "property": "band gap", "method": {"name": "HSE06, without phonons or spin–orbit coupling", "program": "dft", "known_error": "In our one test on a magnet of a 4d or 5d metal HSE06's gap was about 2 eV wider than the measured one, and in 44 magnetic insulators of 3d metals it missed by 0.7 eV on average."}, "notes": ["Whether the gap is direct is judged in the zone of the magnetic cell, which is twice as large as the crystal's primitive cell and folds its bands.", "Spin–orbit coupling, which is left out, may change this gap.", "The remaining notes are on the crystal's structure and ground state.", "The magnetic orders were compared without spin–orbit coupling, which is strong on Re, and can change which is lowest.", "r²SCAN+rVV10 can choose the wrong magnetic order, or give one to a crystal that really has none."], "values": {"band_gap_eV": 2.21, "gap_type": "indirect", "least_direct_gap_eV": 2.29, "band_gap_with_spin_orbit_eV": null}, "structure": {"cell": {"a": 12.663, "b": 7.882, "c": 7.909, "beta": 128.91}, "sites": [["K", "4i", 0.2492, 0, 0.7941], ["Re", "2a", 0, 0, 0], ["I", "8j", 0.0328, 0.2447, 0.275], ["Cl", "4i", 0.2358, 0, 0.1855]], "relaxed_in": "r²SCAN+rVV10", "starting_structure": "a calculated one from the Alexandria database"}, "ground_state": {"method": "r²SCAN+rVV10", "program": "dft", "energy_above_hull_meV_per_atom": 15, "band_gap_eV": 1.44, "band_gap_with_spin_orbit_eV": 1.27, "magnetic_order": "antiferromagnetic"}, "notes_on_the_results": {"notes": ["HSE06 with spin–orbit coupling isn't set up here for magnets. The change that the coupling makes in r²SCAN+rVV10 would leave a gap of 2.04 eV, but what it does to this partly filled shell there needn't hold in HSE06."]}, "run_times": {"this_property": ["HSE06 single point with band energies (18 atoms, 12 k-points, bands at 7 k-points, spin-polarised): 26 s on 32 vCPUs (AMD EPYC)."]}}